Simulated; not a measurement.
{"formula": "MnFeO4", "space_group": "P2/c", "property": "magnetic ground state among collinear orders", "method": {"name": "r²SCAN+U (U = 1.7 eV on Mn and 2.5 eV on Fe)", "program": "dft", "known_error": "On oxides and halides with a U in our tests, it told rightly whether a magnet has a net moment or is an antiferromagnet in 158 of 184, missed measured ordered moments by 0.3 μB on average, and gave an order to 10 of 11 that really have none. Its competing phases and elements may have used any of our builds. Put on one zero, their energies agreed within 0.13 meV per atom in nine of ten, but about one magnetic run in fifty ended in another state."}, "notes": ["The moments are spins alone, and a site's is that within a sphere whose radius is about 0.4 of its atom's shortest bond.", "The polarisation is averaged over about 0.1 eV."], "caution": "Some of these results are doubtful; see the notes after them.", "values": {"magnetic_order": "ferromagnetic", "kind_of_order_is_decided_in_this_method": true, "net_moment_μB_per_formula_unit": 7.0, "magnetisation_T": 1.43, "site_moments_μB": {"Mn": 2.7, "Fe": 3.54}, "spin_polarisation_at_fermi_level_percent": 100, "whole_band_gap_of_the_insulating_spin_eV": 1.81, "list_of_orders": [{"order": "parallel spins", "energy_meV_per_magnetic_atom": 0}, {"order": "spins opposed in none of the Mn–Mn pairs at 2.89 Å, half of the Fe–Mn pairs at 3.40 Å and all of the Fe–Fe pairs at 4.40 Å", "energy_meV_per_magnetic_atom": 7.9}, {"order": "spins opposed in all of the Mn–Mn pairs at 2.89 Å, half of the Fe–Mn pairs at 3.40 Å and all of the Fe–Fe pairs at 4.40 Å", "energy_meV_per_magnetic_atom": 10.3}, {"order": "Fe opposed to Mn (spins opposed in none of the Mn–Mn pairs at 2.89 Å, all of the Fe–Mn pairs at 3.40 Å and none of the Fe–Fe pairs at 4.40 Å)", "energy_meV_per_magnetic_atom": 17.8}]}, "structure": {"cell": {"a": 4.4, "b": 5.386, "c": 4.824, "beta": 91.2}, "sites": [["Mn", "2e", 0, 0.1471, 0.25], ["Fe", "2f", 0.5, 0.6581, 0.25], ["O", "4g", 0.2288, 0.1101, 0.9255], ["O", "4g", 0.2664, 0.382, 0.4199]], "relaxed_in": "r²SCAN+U (U = 1.7 eV on Mn and 2.5 eV on Fe)", "starting_structure": "a calculated one from the Alexandria database"}, "ground_state": {"method": "r²SCAN+U", "program": "dft", "energy_above_hull_meV_per_atom": 125}, "notes_on_the_results": {"notes": ["By their coarse meshes of k-points, the list's energies can be several meV off.", "This is the lowest state found from 30 collinear starts. The list's distances and energies, per Mn or Fe atom, are from rougher runs with fewer k-points, on the structure relaxed from parallel spins. With the two compared states relaxed and with the full k-points, the best other state, with Fe opposed to Mn, lies 7.0 meV per Mn or Fe atom higher. The list leaves out further states, from +14.2 up.", "The best other state, which lay at +17.8 meV per Mn or Fe atom in the rougher runs, has relaxed into a structure that differs from the ground state's by a strain of up to 1.7% and shifts of up to 0.02 Å. A start with parallel spins that is relaxed from there reaches no clearly lower form.", "The electrons with a U may settle in several states, and this is the lowest that a search found in this cell.", "It is a half-metal, with its gap in the minority spin.", "The crystal comes out as a metal with its U, which suits insulators: a U favours moments, and an order of charges or orbitals that would open a gap can be missed."]}}